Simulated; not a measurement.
{"property": "core-level binding energies and their shifts (XPS)", "surface": "bare RuAl(110)", "species": "B2H6 (diborane), adsorbed whole. 1 of its B is bonded to 1 Ru of the surface; 2 of its H are each bonded to 1 Ru of the surface.", "structure_from": "r²SCAN+rVV10 in our DFT code relaxed it, after a search with a learned potential. It's the lowest structure found in which the adsorbate stays whole, but the search also met a lower product of a reaction. In that functional it lies at -0.69 eV from the clean slab and the free adsorbate.", "series": ["Core levels after adsorption of B2H6 on bare silicides and aluminides, changing the compound"], "slab": "The slab was cut from the bulk crystal, with 4 atomic layers. The lowest 2 are held at the bulk's places. Here its cell has 32 Ru, 32 Al, 2 B and 6 H in all, on 1.00 nm², which makes 1.00 of the added species per nm².", "definition": "A binding energy is the energy that takes one electron out of that atom's core shell, with the other electrons relaxed and the nuclei held, as in the main line of an X-ray photoelectron spectrum (XPS). It counts from the Fermi level. For a shift from a gas, the clean face's work function is added. A shift is this line less the other, so that a positive one is a higher binding energy. Its initial-state part is the change in the depth of the shell's Kohn–Sham level without a hole, and its final-state part is the rest, which is negative where the hole is better screened. Satellites, multiplets and vibrations are left out.", "method": "Plane-wave PAW DFT in VASP 6.6.1, in r²SCAN, RPBE and PBEsol, all on that one structure, with a cutoff of 450 eV, real-space projectors, Gaussian smearing of 0.15 eV, a Γ-centred 3×3 mesh, and the Coulomb kernel cut off across the vacuum. The PAW files are Ru, Al_GW, B and H. Each energy is the difference of two self-consistent total energies, with and without the hole (ΔSCF). The hole is spherical and has no spin, and the rest of the core is frozen. The runs have no spin. The electron goes to the Fermi level. Our own classical correction, for a charge and its mirror image with the calculated dipole, takes out the repulsion of the hole's periodic images. Charges are Bader's, from critic2, and count the hole's own. They're only a rough guide to a shift, since a hole makes its atom's basin swell, and the border between two atoms of one element moves easily. So a species' gain of Bader electrons overstates what the hole draws from the slab, most of all where its atom is bonded to the surface. A bond here is a distance within about 0.4 Å of the sum of two covalent radii.", "scale": "The calculation gives only differences, so each functional is made to match one measured line of each element, which no shift depends on: B 1s at 199.98 eV in BCl3 gas (as given by Beach, 1985); Ru 3d5/2 at 280 eV from the Fermi level in ruthenium (as given by the X-Ray Data Booklet); Al 2p3/2 at 72.7 eV from the Fermi level in aluminium (as given by Preobrajenski et al., 2021).", "known_errors": "Our lab check was on faces of metals, clean and with atoms or small molecules. r²SCAN missed 19 measured shifts of the substrate's own top atoms by 0.07 eV on average, or 20% of their mean size (RPBE by 0.06 eV and PBEsol by 0.06 eV), and by 0.1 at most, and had the right sign in 15 of the 15 of 0.2 eV or more. It missed 34 binding energies by 0.20 eV on average, or 0.05% (RPBE by 0.26 eV and PBEsol by 0.27 eV), and by 0.7 at most. In a change of those from one species or surface to another it missed by 0.29 eV, or 23% of the changes' mean size. That met our own marks. It had no case like this one, with such a species on this sort of substrate, so these values' errors may be larger. The scale of Ru and Al is set in a metallic crystal, and carries over to other materials less well. On such scales r²SCAN's binding energies of gases were off from measurements by -0.1 to +0.1 eV for Sn, -1.2 to -0.3 eV for Ti, -1.1 to -0.3 eV for Cr, +0.3 to +0.4 eV for Fe and +0.2 to +0.9 eV for Co (at most 0.3%), and no other element was tested. A distance between such a line and another element's has that error too, and shifts between like compounds should be surer. On the molecules by which we chose the PAW files, r²SCAN's shifts differed on average from those of all-electron PySCF, whose whole core relaxes, by 0.10 eV for B (3%; 5 molecules; 0.12 eV in the final-state part alone), 0.34 eV for Ru (5%; 3 molecules; 0.07 eV in the final-state part alone) and 0.15 eV for Al (6%; 6 molecules; 0.09 eV in the final-state part alone). In tests on Al, Cu or Ru, a line moved by 0.02 eV on average and 0.07 at most with the holes twice as far apart, at the same coverage (6 holes, in PBEsol); by 0.01 eV on average and 0.02 at most with a finer k-mesh (6 holes, in PBEsol); by 0.04 eV on average and 0.14 at most with a cutoff of 600 eV and exact projectors (6 holes, in r²SCAN). At the top of a tall species the holes' distance moved one by 0.11 eV. No thicker slab of a metal was tested. No shift of a surface species from a free molecule was checked against measurements, and such a one also has the error of the face's vacuum level. The lines are for this coverage, and include the field of the species in the other cells. In three PBEsol tests outside metals, a quarter of the coverage moved a line by 0.14 to 0.37 eV, or 14 to 27% of the species' change to the vacuum level. A line also depends on its structure: bonds 0.02 Å shorter moved one molecule's Hf 4f by 0.22 eV.", "substrate": {"about": "Its own lines are of a hole in a supercell of 128 atoms of the bulk crystal, at the slab's calculated lattice. The scales' crystals have lattices of their own, so even a pure metal's line can differ a little from the one that sets its scale.", "binding_energy_eV": {"Ru 3d5/2": {"r²SCAN": 278.67, "RPBE": 278.71, "PBEsol": 278.68}, "Al 2p3/2": {"r²SCAN": 71.62, "RPBE": 71.71, "PBEsol": 71.67}}, "clean_face's_work_function_eV": {"r²SCAN": 4.75, "RPBE": 4.58, "PBEsol": 4.8}, "work_function_with_the_species_in_r²SCAN_eV": 4.48}, "lines": [{"line": "B 1s", "atom": "B1", "which_is": "B in B2H6, bonded to 4 H and B, and to Ru of the surface", "atoms_like_it_with_itself": 1, "bond_lengths_ang": {"H": [1.25, 1.25, 1.33, 1.33], "B": [1.74], "surface Ru": [2.15]}, "height_over_the_clean_face's_outermost_heavy_atom_ang": 2.4, "binding_energy_eV": {"r²SCAN": 189.87, "RPBE": 190.16, "PBEsol": 190.04}, "shifts": [{"from": "free B2H6's B bonded to 4 H and B", "eV": {"r²SCAN": -2.18, "RPBE": -2.36, "PBEsol": -2.17}, "initial-state_part_in_r²SCAN_eV": 1.76, "final-state_part_in_r²SCAN_eV": -3.94}], "in_r²SCAN": {"bader_charge_without_and_with_the_hole_e": [1.62, -0.35], "species'_gain_of_bader_electrons_with_the_hole": 0.82, "correction_for_the_hole's_images_already_included_eV": 0.0}}, {"line": "B 1s", "atom": "B2", "which_is": "B in B2H6, bonded to 4 H and B", "atoms_like_it_with_itself": 1, "bond_lengths_ang": {"H": [1.19, 1.19, 1.3, 1.31], "B": [1.74]}, "height_over_the_clean_face's_outermost_heavy_atom_ang": 4.1, "doubt": "The hole draws much of an electron from the slab, although it lies over 4 Å above the surface. That state may be weak in a spectrum, whose main line would then lie higher.", "binding_energy_eV": {"r²SCAN": 189.53, "RPBE": 189.83, "PBEsol": 189.63}, "shifts": [{"from": "free B2H6's B bonded to 4 H and B", "eV": {"r²SCAN": -2.53, "RPBE": -2.69, "PBEsol": -2.58}, "initial-state_part_in_r²SCAN_eV": 0.45, "final-state_part_in_r²SCAN_eV": -2.98}], "in_r²SCAN": {"bader_charge_without_and_with_the_hole_e": [1.79, -0.23], "species'_gain_of_bader_electrons_with_the_hole": 0.81, "correction_for_the_hole's_images_already_included_eV": -0.07}}, {"line": "Ru 3d5/2", "atom": "Ru3", "which_is": "surface Ru bonded to 2 H, 6 Al and 4 Ru, and to B of the species", "atoms_like_it_with_itself": 1, "bond_lengths_ang": {"H": [1.88, 1.89], "Al": [2.62, 2.62, 2.62, 2.62, 2.74, 2.75], "Ru": [3.01, 3.02, 3.12, 3.12], "species B": [2.15]}, "height_over_the_clean_face's_outermost_heavy_atom_ang": 0.3, "binding_energy_eV": {"r²SCAN": 279.13, "RPBE": 279.15, "PBEsol": 279.14}, "shifts": [{"from": "the substrate's own line", "eV": {"r²SCAN": 0.46, "RPBE": 0.44, "PBEsol": 0.45}, "initial-state_part_in_r²SCAN_eV": 0.6, "final-state_part_in_r²SCAN_eV": -0.14}], "in_r²SCAN": {"bader_charge_without_and_with_the_hole_e": [-1.32, -1.23], "correction_for_the_hole's_images_already_included_eV": 0.0}}], "agreement_of_the_functionals": {"shifts_whose_sign_they_agree_on": 3, "shifts_whose_sign_they_disagree_on": 0, "their_mean_span": "0.13 eV, or 7% of the shifts' mean size"}, "clean_face's_top_atoms'_binding_energies_in_r²SCAN_eV": ["Ru bonded to 6 Al and 4 Ru, 0.0 Å deep: 278.53", "Ru bonded to 8 Al and 6 Ru, 2.1 Å deep: 278.81"], "structure": {"about": "In Å, with z along the outward normal. The atoms with lines are numbered, and the rest of the species and the slab's nearest atoms follow.", "cell_ang": [[11.907, 0.0, 0.0], [-5.954, 8.42, 0.0], [0.0, 0.0, 21.0]], "atoms": ["B1 0.00 0.00 0.00", "B2 -0.19 0.01 1.73", "Ru3 0.13 0.00 -2.15", "H 0.14 -1.09 -0.60", "H -1.08 0.01 0.77", "H 0.15 1.08 -0.61", "H -0.26 1.06 2.28", "H 0.89 0.01 1.00", "H -0.27 -1.03 2.29", "Al 1.65 2.11 -2.44", "Al 1.65 -2.11 -2.45", "Al -1.39 -2.12 -2.45", "Al -1.39 2.11 -2.45", "Al -1.35 0.00 -4.46", "Al 1.62 0.00 -4.46", "Ru -2.87 0.00 -2.40", "Ru 3.14 0.00 -2.40", "Ru 0.13 -2.09 -4.47", "Ru 0.13 2.08 -4.47"]}, "run_times": ["the ground state of a slab in VASP, in PBEsol and then RPBE and then r²SCAN (72 atoms): 1,072 s on 16 vCPUs (Intel Xeon).", "a core hole of a slab in VASP, in PBEsol and then RPBE and then r²SCAN, 3 runs (72 atoms): 669 to 1,197 s each on 16 vCPUs (AMD EPYC, Intel Xeon)."]}